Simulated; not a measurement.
{"formula": "YAuSi2", "space_group": "P2_1/m", "property": "optical response and colour of a metal", "method": {"name": "r²SCAN", "program": "dft", "known_error": "In our tests on 21 metals, its reflectance near 633 nm missed the measured one by 4 percentage points in the median, but by 19 to 28 in copper, TiN and AuAl₂, and in an earlier test by 38 in VN."}, "notes": ["The spectrum is that of independent particles, without local fields or spin–orbit coupling. The free electrons' damping isn't calculated, but taken as 0.1 eV. The transitions between bands are smeared by 0.1 eV, and their lifetimes, which would smooth peaks and dips, are left out.", "A reflectance is a flat surface's at normal incidence, and the colour is that of its mirror reflection in daylight. They and ε are means over polarisations. The film is free-standing and has that mean ε, and the sunlight is AM1.5G. The sphere is far smaller than the wavelength, and a value for a range is a mean over photon energy.", "r²SCAN puts the filled d bands of Au too high, so any transitions from them begin too low, in a true metal by some tenths of an eV.", "The lowest plasmon is taken as the first energy at which ε₁ rises through zero with an ε₂ under 2, or under 5 if that zero is sharp. The strongest peak of energy loss can lie far higher. Over 8 eV ε₁ often grazes zero, so the plasmon can be many eV wide, and another zero could have counted. Its energy hasn't been tested against measurement."], "structure": {"cell": {"a": 4.139, "b": 4.095, "c": 9.071, "beta": 100.05}, "sites": [["Y", "2e", 0.0637, 0.25, 0.1863], ["Au", "2e", 0.3992, 0.25, 0.6673], ["Si", "2e", 0.4871, 0.25, 0.9364], ["Si", "2e", 0.8135, 0.25, 0.5016]], "relaxed_in": "r²SCAN", "starting_structure": "a calculated one from the Alexandria database"}, "values": {"unscreened_plasma_energy_of_free_electrons_eV": 2.87, "least_unscreened_plasma_energy_over_polarisations_eV": 2.28, "polarisation_of_plasmon_and_onset": "in the direction in which the crystal conducts best", "lowest_plasmon_eV": 15.23, "interband_onset_eV": null, "reflectance_percent": {"450 nm": 52, "550 nm": 55, "633 nm": 56, "650 nm": 56}, "permittivity_at_633_nm": {"ε1": 1.5, "ε2": 23}, "interband_ε2": {"0.5 eV": 72, "0.75 eV": 47, "1 eV": 37, "1.25 eV": 30, "1.5 eV": 26, "2 eV": 23, "3 eV": 17, "5 eV": 8.4}, "colour_CIELAB": {"L*": 79, "a*": 1, "b*": 2, "C*": 2}, "sunlight_absorbed_by_an_opaque_piece_percent": 43, "daylight_through_a_10_nm_film_percent": 22, "width_of_hyperbolic_range_eV": 0.0, "absorption_of_a_small_sphere_in_water_um2_per_um3": {"400 to 700 nm": 12, "700 to 1350 nm": 4.4}, "mean_interband_ε2_from_800_to_2500_nm": 40}, "ground_state": {"method": "r²SCAN", "program": "dft", "energy_above_hull_meV_per_atom": 95, "magnetic_order": "none"}, "notes_on_the_results": {"notes": ["The free electrons' plasma energy is 2.87 eV (3.6 along b, 2.6 perpendicular to the bc plane and 2.3 along c). The plasmon is given for light polarised in the direction in which the crystal conducts best. With the transitions between bands, the lowest plasmon lies at 15.23 eV, where that polarisation's ε₁ rises through zero and ε₂, with the free electrons' part, is 0.68.", "For light polarised in the direction in which the crystal conducts best, the ε₂ of the transitions between bands is already over 1 at 0.3 eV, the lowest energy that is looked at, so no onset is given. A clear window, in which it stays under 1 just above the plasmon, is looked for only where the plasmon lies under 5 eV.", "At 633 nm, by axis, ε is −9.0 + 25i along b, 4.7 + 22i at 33° from a and 8.7 + 23i at 43° from c. Depending on the polarisation, the reflectance runs from 50 to 65%, a contrast of 15 points.", "The absorption of a small sphere of it in water has no strong, clear peak between 0.5 and 5 eV, but rises to 66 μm² per μm³ by 5 eV. The sphere's plasmon needs ε₁ near −3.5 and a small ε₂.", "From 0.3 eV, the lowest energy that is looked at, to 3.71 eV, ε₁ is negative for one polarisation and positive for another. But to count as hyperbolic it has to be larger in size than ε₂ in both, and no such range is 0.05 eV wide. Within that stretch it comes nearest at 1.88 eV, where ε is −10 + 27i along b and 9.6 + 24i at 33° from c."]}, "run_times": {"this_property": ["r²SCAN single point with independent-particle optics (8 atoms, 396 k-points, 198-point k-mesh for the optics, 94 bands, k·p interpolation between the k-points): 2.4 min on 4 vCPUs (Intel Xeon)."]}}